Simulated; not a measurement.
{"formula": "Ba2TiS4", "space_group": "P2_1/c", "property": "relaxed structure and formation energy", "method": {"name": "r²SCAN+rVV10", "program": "dft"}, "notes": ["The hull is built from a list of measured and predicted phases of these elements, in the same method. Most of those were relaxed by a learned potential and then loosely by DFT, which in a few left the potential's cell as it was.", "In our tests the cohesive energies of 22 transition metals missed by 0.4 eV per atom on average, and a compound carries its elements' errors in proportion.", "A label such as Ba1 counts that element's sites, in the structure's order.", "The formation energy is relative to bcc Ba, ω-Ti (lower in r²SCAN+rVV10 than its usual form) and orthorhombic S₈.", "The gap in r²SCAN+rVV10 is typically 20 to 30% too narrow, by our tests."], "values": {"formation_energy_eV_per_atom": -2.126, "energy_above_hull_meV_per_atom": 13, "cohesive_energy_eV_per_atom": 5.22, "band_gap_eV": 2.48, "gap_is_direct": false, "least_direct_gap_eV": 2.53, "density_g_per_cm3": 3.89, "volume_Å3_per_atom": 27.51, "magnetic_order": "none", "dimensions_of_bonding": 3, "is_polar": false, "nearest_neighbours_Å": {"Ti–S": 2.24, "Ba–S": 3.08}, "neighbours": {"Ba1": "8 S at 3.08 to 3.49 Å", "Ba2": "9 S at 3.11 to 4.02 Å and 2 Ti at 3.86 and 3.92 Å [1 more S at 4.71 Å]", "Ti": "4 S (2 at 2.24, 1 at 2.27 and 1 at 2.28 Å) [TiS₄ tetrahedron, angles 103 to 112°]", "S1": "1 Ti at 2.24 Å and 5 Ba at 3.29 to 4.02 Å", "S2, S3 and S4": "1 Ti at 2.24 to 2.28 Å and 4 Ba at 3.08 to 3.38 Å"}, "lowest_mixture_of_other_formulas": [{"formula": "Ba3TiS5", "space_group": "I4/mcm", "share_of_atoms": 0.643, "formation_energy_eV_per_atom": -2.221, "structure_is_from": "the Materials Project"}, {"formula": "BaTiS3", "space_group": "Cc", "share_of_atoms": 0.357, "formation_energy_eV_per_atom": -1.979, "structure_is_from": "Alexandria"}], "energy_above_that_mixture_meV_per_atom": 8}, "measured": ["Measured on Ba2TiS4 (Pnma): volume 27.27 Å³/atom (diffraction)."], "structure": {"cell": {"a": 8.435, "b": 8.291, "c": 11.982, "beta": 113.19}, "sites": [["Ba", "4e", 0.0426, 0.2106, 0.3517], ["Ba", "4e", 0.4212, 0.1273, 0.1645], ["Ti", "4e", 0.2949, 0.692, 0.9898], ["S", "4e", 0.0934, 0.6152, 0.4375], ["S", "4e", 0.2413, 0.0037, 0.604], ["S", "4e", 0.2769, 0.5969, 0.8104], ["S", "4e", 0.4433, 0.1946, 0.9077]], "relaxed_in": "r²SCAN+rVV10", "before_relaxation": {"source": "a calculated one from the Open Quantum Materials Database", "space_group": "P2_1/c", "cell": {"a": 8.495, "b": 8.484, "c": 12.078, "beta": 113.38}, "sites": [["Ba", "4e", 0.0394, 0.1967, 0.3496], ["Ba", "4e", 0.4217, 0.1209, 0.1642], ["Ti", "4e", 0.297, 0.6918, 0.9905], ["S", "4e", 0.093, 0.6213, 0.4425], ["S", "4e", 0.2461, 0.0044, 0.6026], ["S", "4e", 0.2737, 0.6024, 0.8087], ["S", "4e", 0.4399, 0.1971, 0.9065]]}}, "notes_on_the_results": {"notes": ["DFT reaches this structure both by itself and after a learned potential has taken the relaxation's first steps. No distortion of lower symmetry was looked for, except any that an order of spins or orbitals brings, so the crystal may be unstable against one.", "Through its 8 S, Ba1 shares faces with 3 Ba, edges with 5 Ba and 3 Ti, and corners with 7 Ba and 2 Ti. Through its 9 S, Ba2 shares faces with 5 Ba, edges with 3 Ba and 3 Ti, and corners with 7 Ba and 3 Ti. Through its 4 S, Ti shares edges with 6 Ba, and corners with 5 Ba.", "The crystal lies 13 meV per atom above another structure of this formula, a measured one (COD 1530516) in space group Pnma. That structure has a formation energy of −2.139 eV per atom and 27.3 Å³ per atom, and is listed with 28 atoms in its primitive cell. On its own mesh of k-points, that structure's gap is 2.4 eV in r²SCAN+rVV10.", "No moments survive from a start with parallel spins.", "The band gap is indirect, from the zone-boundary point k = (0, 0.5, 0.5) to Γ. The least direct gap lies at a point near k = (0, 0.4, 0). Here k is in the reciprocal axes of the conventional cell."], "on_the_method": {"known_error": "On compounds with a large volume per atom in our tests, it missed measured formation enthalpies by 0.06 eV per atom and volumes by 1.7% on average. Its competing phases and elements may have used any of our builds. Put on one zero, their energies agreed within 0.13 meV per atom in nine of ten, but about one magnetic run in fifty ended in another state."}}, "run_times": {"relaxation_and_ground_state": ["The learned potential PET-MAD, first guess at the structure, which DFT may not use (28 atoms): 13 s on 4 vCPUs (AMD EPYC).", "r²SCAN+rVV10 single point, 3 runs (28 atoms): from 12 s (12 k-points, spin-polarised) to 16 s (60 k-points) on 16 vCPUs (AMD EPYC), summing to 40 s.", "r²SCAN+rVV10 relaxation, 2 runs (28 atoms, 12 k-points, 6 steps): 14 s each on 16 vCPUs (AMD EPYC).", "r²SCAN+rVV10 single point with band energies, 4 runs (28 atoms, 12 k-points): from 13 s (bands at 8 k-points) to 26 s (bands at 60 k-points) on 16 vCPUs (AMD EPYC), summing to 79 s.", "Together these used 40 vCPU-minutes."]}}